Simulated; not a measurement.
{"formula": "YPd9Sn2", "space_group": "P4/mmm", "property": "plasma frequency and Fermi velocity", "method": {"name": "r²SCAN", "program": "The DFT code and BoltzTraP2 26.3.1", "known_error": "In our tests on 28 metals, its plasma frequencies missed the measured ones by 13% in the median and were mostly too high, most of all in the magnets Fe and FeSn, at 1.7 and 2.6 times the measured."}, "notes": ["BoltzTraP2 interpolated the bands from 270 irreducible k-points. The sums over the Fermi surface are at 300 K, without spin–orbit coupling. The plasma frequency is Drude's, unscreened. All electrons are taken to have one mean free path λ, which isn't calculated. Correlations that make electrons heavier are left out."], "structure": {"cell": {"a": 4.047, "c": 12.024}, "sites": [["Y", "1a", 0, 0, 0], ["Pd", "1c", 0.5, 0.5, 0], ["Pd", "2e", 0, 0.5, 0.5], ["Pd", "2h", 0.5, 0.5, 0.337], ["Pd", "4i", 0, 0.5, 0.174], ["Sn", "2g", 0, 0, 0.3359]], "relaxed_in": "r²SCAN", "starting_structure": "a calculated one from the Alexandria database"}, "values": {"plasma_frequency_eV": 2.89, "rms_fermi_velocity_1e5_m_per_s": 5.72, "resistivity_times_mean_free_path_1e-16_ohm_m2": 34.9, "lowest_plasma_frequency_eV": 2.47, "highest_plasma_frequency_eV": 3.07, "resistivity_times_mean_free_path_along_best_axis_1e-16_ohm_m2": 31.1, "resistivity_times_mean_free_path_along_worst_axis_1e-16_ohm_m2": 46.3}, "ground_state": {"method": "r²SCAN", "program": "dft", "energy_above_hull_meV_per_atom": 3, "magnetic_order": "none"}, "notes_on_the_results": {"notes": ["The plasma frequency is 3.07 eV in the ab plane and 2.47 along c, with a root mean square of 2.89. On their own k-mesh, these sums have 0.16 states per eV and atom at the Fermi level.", "The resistivity times λ is 31.1 × 10⁻¹⁶ Ω m² in the ab plane and 46.3 along c, with a harmonic mean of 34.9."]}, "run_times": {"this_property": ["r²SCAN single point with band energies (12 atoms, 256 k-points, bands at 50 k-points): 26 s on 4 vCPUs (AMD EPYC).", "r²SCAN single point with band energies, 4 runs (12 atoms, 256 k-points): from 26 s (bands at 270 k-points) to 32 s (bands at 115 k-points) on 16 vCPUs, summing to 1.9 min.", "BoltzTraP2, band interpolation and Boltzmann transport, 3 runs (12 atoms, 10 bands): from 5 s (50 irreducible k-points) to 7 s (270 irreducible k-points) on 4 vCPUs (AMD EPYC), summing to 17 s.", "Together these used 34 vCPU-minutes."]}}